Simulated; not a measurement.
{"formula": "TiIrGa", "space_group": "P-62m", "property": "electric field gradients and quadrupole couplings", "method": {"name": "r²SCAN", "program": "dft", "known_error": "These runs use's own PAW data, which differ from the ground state's."}, "notes": ["The gradients are for atoms at rest. Vzz is the tensor's principal value of largest size. A coupling is the size of eQVzz/h, for the isotope's tabulated quadrupole moment Q (Stone, IAEA, INDC(NDS)-0833, 2021). A site's number counts its element's sites in the structure's order.", "Spin–orbit coupling is left out, which can move the gradients at and beside Ir. In our tests it moved some heavy elements' by next to nothing, and Bi's in Bi₂Se₃ by over half."], "caution": "Some of these results are doubtful; see the notes after them.", "structure": {"cell": {"a": 7.228, "c": 2.981}, "sites": [["Ti", "3f", 0.38, 0, 0], ["Ir", "1a", 0, 0, 0], ["Ir", "2d", "1/3", "2/3", 0.5], ["Ga", "3g", 0.7114, 0, 0.5]], "relaxed_in": "r²SCAN", "starting_structure": "a calculated one from the Alexandria database"}, "values": {"sites": {"Ti": {"Vzz_1e21_V_per_m2": -1.95, "asymmetry": 0.44, "isotope": "49Ti", "quadrupole_coupling_size_MHz": 11.6, "highest_NQR_line_MHz": 2.44}, "Ir1": {"Vzz_1e21_V_per_m2": 33.1, "asymmetry": 0.0, "Vzz_axis": "along c", "isotope": "191Ir", "quadrupole_coupling_size_MHz": 652, "highest_NQR_line_MHz": 326}, "Ir2": {"Vzz_1e21_V_per_m2": 23.7, "asymmetry": 0.0, "Vzz_axis": "along c", "isotope": "191Ir", "quadrupole_coupling_size_MHz": 468, "highest_NQR_line_MHz": 234}, "Ga": {"Vzz_1e21_V_per_m2": 8.0, "asymmetry": 0.1, "isotope": "69Ga", "quadrupole_coupling_size_MHz": 33.1, "highest_NQR_line_MHz": 16.6}}}, "ground_state": {"method": "r²SCAN", "program": "dft", "energy_above_hull_meV_per_atom": 0, "magnetic_order": "none"}, "notes_on_the_results": {"notes": ["By Löwdin's projections in the DFT code, Ir1's d orbitals hold 8.03 electrons, and dxy + dx²−y² − (dxz + dyz)/2 − dz² is +0.13, with z along the axis of Vzz; Ir2's d orbitals hold 7.98 electrons, and dxy + dx²−y² − (dxz + dyz)/2 − dz² is +0.08, with z along the axis of Vzz. These counts move charge from anions to cations, so they compare only between sites with like neighbours, and to about 0.03 electron. A positive imbalance makes Vzz more positive, but uneven p orbitals, which aren't counted, often outweigh it.", "The gradient at Ir1 and Ir2 is less sure than the known error says.", "At Ti and Ga, a coarser mesh of k-points may change the gradient by up to a quarter, or by 0.04 × 10²¹ V/m² where it is small."]}, "run_times": {"this_property": ["r²SCAN single point with electric field gradients (9 atoms, 3,888 k-points): 2.2 min on 4 vCPUs (Intel Xeon).", "r²SCAN single point with electric field gradients on a coarser k-mesh as a check (9 atoms, 1,701 k-points): 29 s on 4 vCPUs (Intel Xeon).", "r²SCAN single point (9 atoms, 833 k-points): 32 s on 4 vCPUs (AMD EPYC).", "Together these used 13 vCPU-minutes."]}}